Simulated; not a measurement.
{"formula": "Fr2KI3", "space_group": "P-3m1", "property": "refractive index and optical absorption", "method": {"name": "r²SCAN+rVV10 by independent particles, moved to HSE06's gap, without excitons, local fields, phonons or spin–orbit coupling", "program": "dft", "known_error": "In our tests on 54 crystals with direct gaps over 1.2 eV, it missed the refractive index measured below the gap by 3% on average, while Abbe numbers were about a quarter too high, and absorption near the edge was often only half the measured."}, "notes": ["The onsets rest on HSE06's gap, which is too narrow in such halides, and leave out excitons, which lower a real edge and so take back part of that error. In our tests on five, that gap lay from 1.5 eV under the measured edge of absorption to 0.3 above it.", "The remaining notes are on the crystal's structure and ground state.", "Nearly all the compounds of Fr from which the hull is built are copies of like elements' compounds, so a missing competing phase is likelier than usual.", "The gap of a halide in r²SCAN+rVV10 is typically 25 to 35% too narrow, by our tests.", "With spin–orbit coupling a gap in r²SCAN+rVV10 is usually too narrow, so it needn't be nearer the real one than the gap without."], "caution": "Some of these results are doubtful; see the notes after them.", "values": {"refractive_index_at_long_wavelengths": 1.73, "electronic_permittivity": 2.99, "refractive_index_at_589_nm": 1.77, "refractive_index_at_589_nm_by_polarisation": {"across c": 1.76, "along c": 1.78}, "birefringence_at_long_wavelengths": 0.01, "birefringence_at_589_nm": 0.012, "abbe_number": 27, "onset_of_direct_absorption_at_1_per_μm_eV": 4.63, "onset_above_band_gap_eV": 0.04, "onset_of_direct_absorption_at_10_per_μm_eV": 5.39, "direct_absorption_at_589_nm_per_μm": 0, "efficiency_of_an_ideal_solar_cell_0.5_μm_thick_by_direct_absorption_percent": 0.0}, "structure": {"cell": {"a": 5.276, "c": 13.342}, "sites": [["Fr", "2d", "1/3", "2/3", 0.3196], ["K", "1a", 0, 0, 0], ["I", "1b", 0, 0, 0.5], ["I", "2d", "1/3", "2/3", 0.8612]], "relaxed_in": "r²SCAN+rVV10", "starting_structure": "a guess, made by putting other elements into another crystal's structure, with its cell estimated from like compounds, by learned potentials and a fit to DFT's volumes"}, "ground_state": {"method": "r²SCAN+rVV10", "program": "dft", "energy_above_hull_meV_per_atom": 47, "magnetic_order": "none"}, "notes_on_the_results": {"notes": ["Every transition is moved up by 0.53 eV, which makes the least direct gap 4.59 eV, as in HSE06. That is also its band gap.", "The transition across r²SCAN+rVV10's least direct gap, at Γ, is allowed: its Kane energy 2|p|²/m is 2.67 eV, as a mean over polarisations (0.00 across c and 8.0 along c). Another strong transition lies only 0.04 eV higher, and isn't counted.", "The polarisations' onsets lie close together: their spread, from where one reaches 1 per μm to where all do, is 0.04 eV.", "Up to 12 eV, the mean ε₂, smoothed by 0.1 eV, has peaks of 4.1 at 7.1 eV and 5.1 at 8.6 eV.", "Spin–orbit coupling, which is left out, narrows the least direct gap by 0.36 eV, and may move the onsets by as much."]}, "run_times": {"this_property": ["HSE06 single point with band energies (6 atoms, 36 k-points, bands at 3 k-points): 22 s on 16 vCPUs (Intel Xeon).", "r²SCAN+rVV10 single point with independent-particle optics, 2 runs (6 atoms, 81 k-points): 34 s (1 k-point for the optics, 23 empty bands) and 4.3 min (52 empty bands, k·p interpolation between the k-points) on 4 vCPUs (Intel Xeon).", "Together these used 25 vCPU-minutes."]}}